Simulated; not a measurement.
{"formula": "LaCu2Zn9", "space_group": "I4_1/amd", "property": "electric field gradients and quadrupole couplings", "method": {"name": "r²SCAN", "program": "dft", "known_error": "In our tests on 74 crystals, 83 quadrupole couplings of various elements lay typically 10% from the measured ones, and within 25% four times in five, though small ones can be far off."}, "notes": ["The gradients are for atoms at rest. Vzz is the tensor's principal value of largest size. A coupling is the size of eQVzz/h, for the isotope's tabulated quadrupole moment Q (Stone, IAEA, INDC(NDS)-0833, 2021). A site's number counts its element's sites in the structure's order."], "caution": "Some of these results are doubtful; see the notes after them.", "values": {"sites": {"La": {"Vzz_1e21_V_per_m2": -1.04, "asymmetry": 0.0, "isotope": "139La", "quadrupole_coupling_size_MHz": 5.19, "highest_NQR_line_MHz": 1.11}, "Cu": {"Vzz_1e21_V_per_m2": 1.85, "asymmetry": 0.46, "Vzz_axis": "towards a neighbouring Zn", "isotope": "63Cu", "quadrupole_coupling_size_MHz": 9.83, "highest_NQR_line_MHz": 5.08}, "Zn1": {"Vzz_1e21_V_per_m2": 0.56, "asymmetry": 0.0, "isotope": "67Zn", "quadrupole_coupling_size_MHz": 1.65, "highest_NQR_line_MHz": 0.495}, "Zn2": {"Vzz_1e21_V_per_m2": -2.78, "asymmetry": 0.45, "isotope": "67Zn", "quadrupole_coupling_size_MHz": 8.21, "highest_NQR_line_MHz": 2.37}}}, "structure": {"origin_choice": 2, "cell": {"a": 10.454, "c": 6.702}, "sites": [["La", "4a", 0, 0.75, 0.125], ["Cu", "8d", 0, 0, 0.5], ["Zn", "4b", 0, 0.25, 0.375], ["Zn", "32i", 0.1229, 0.045, 0.1872]], "relaxed_in": "r²SCAN", "starting_structure": "a calculated one from the Alexandria database"}, "ground_state": {"method": "r²SCAN", "program": "dft", "energy_above_hull_meV_per_atom": 0, "magnetic_order": "none"}, "notes_on_the_results": {"notes": ["At Cu, a coarser mesh of k-points changes the gradient by 5%.", "By Löwdin's projections, Cu's d orbitals hold 9.80 electrons, and dxy + dx²−y² − (dxz + dyz)/2 − dz² is −0.02, with z along the axis of Vzz. These counts move charge from anions to cations, so they compare only between sites with like neighbours, and to about 0.03 electron. A positive imbalance makes Vzz more positive, but uneven p orbitals, which aren't counted, often outweigh it.", "At La, Zn1 and Zn2, a coarser mesh of k-points may change the gradient by up to a quarter, or by 0.04 × 10²¹ V/m² where it is small."]}, "run_times": {"this_property": ["r²SCAN single point with electric field gradients, 2 runs (24 atoms): 31 s (256 k-points) and 41 s (500 k-points) on 16 vCPUs (Intel Xeon).", "r²SCAN single point (24 atoms, 256 k-points): 51 s on 16 vCPUs (Intel Xeon).", "Together these used 33 vCPU-minutes."]}}